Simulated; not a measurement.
{"formula": "La3ZrAs4", "space_group": "Cmmm", "property": "relaxed structure and formation energy", "method": {"name": "r²SCAN+rVV10", "program": "dft"}, "notes": ["A learned potential took the relaxation's first steps, and DFT finished it. No distortion of lower symmetry was looked for, except any that an order of spins or orbitals brings, so the crystal may be unstable against one.", "The hull is built from a list of measured and predicted phases of these elements, in the same method. Most of those were relaxed by a learned potential and then loosely by DFT, which in a few left the potential's cell as it was.", "In our tests the cohesive energies of 22 transition metals missed by 0.4 eV per atom on average, and a compound carries its elements' errors in proportion.", "The states at the Fermi level are averaged over about 0.1 eV.", "A label such as La1 counts that element's sites, in the structure's order.", "Our list of phases has no other structure of this formula, so none was compared."], "values": {"formation_energy_eV_per_atom": -1.661, "energy_above_hull_meV_per_atom": 53, "cohesive_energy_eV_per_atom": 5.53, "band_gap_eV": 0.0, "states_at_fermi_level_per_eV_per_atom": 0.27, "unenhanced_sommerfeld_coefficient_mJ_per_K2_per_mol_of_atoms": 0.63, "density_g_per_cm3": 6.3, "volume_Å3_per_atom": 26.61, "magnetic_order": "none", "dimensions_of_bonding": 3, "is_polar": false, "nearest_neighbours_Å": {"Zr–As": 2.83, "La–As": 2.99}, "neighbours": {"La1": "6 As (4 at 3.12 and 2 at 3.13 Å) [LaAs₆ octahedron, angles 85 to 95°]", "La2": "6 As at 2.99 Å [LaAs₆ octahedron, angles 85 to 95°]", "Zr": "6 As (2 at 2.83 and 4 at 2.86 Å) [ZrAs₆ octahedron, angles 85 to 95°]", "As1": "2 Zr at 2.86 Å and 4 La (2 at 2.99 and 2 at 3.12 Å)", "As2": "1 Zr at 2.83 Å and 5 La (4 at 2.99 and 1 at 3.13 Å)"}, "lowest_mixture_of_other_formulas": [{"formula": "LaAs", "space_group": "Fm-3m", "share_of_atoms": 0.75, "formation_energy_eV_per_atom": -1.834, "structure_is_from": "the Materials Project"}, {"formula": "ZrAs", "space_group": "P6_3/mmc", "share_of_atoms": 0.25, "formation_energy_eV_per_atom": -1.352, "structure_is_from": "the Materials Project"}], "energy_above_that_mixture_meV_per_atom": 53}, "structure": {"cell": {"a": 8.481, "b": 11.923, "c": 4.211}, "sites": [["La", "2a", 0, 0, 0], ["La", "4f", 0.25, 0.25, 0.5], ["Zr", "2b", 0.5, 0, 0], ["As", "4h", 0.2716, 0, 0.5], ["As", "4i", 0, 0.2626, 0]], "relaxed_in": "r²SCAN+rVV10", "before_relaxation": {"source": "a calculated one from the Alexandria database", "space_group": "Cmmm", "cell": {"a": 8.503, "b": 11.959, "c": 4.227}, "sites": [["La", "2a", 0, 0, 0], ["La", "4f", 0.25, 0.25, 0.5], ["Zr", "2b", 0.5, 0, 0], ["As", "4h", 0.2707, 0, 0.5], ["As", "4i", 0, 0.2621, 0]]}}, "notes_on_the_results": {"notes": ["Through its 6 As, La1 shares edges with 10 La and 2 Zr, and corners with 6 Zr. Through its 6 As, La2 shares edges with 8 La and 4 Zr, and corners with 6 La (La–As–La 173 to 174°). Through its 6 As, Zr shares edges with 10 La and 2 Zr, and corners with 6 La.", "The formation energy is relative to double hcp La, ω-Zr (lower in r²SCAN+rVV10 than its usual form) and grey As.", "No lower state came from starting with parallel or opposed spins."], "on_the_method": {"known_error": "On compounds with a large volume per atom in our tests, it missed measured formation enthalpies by 0.06 eV per atom and volumes by 1.7% on average. Its competing phases and elements may have used any of our builds. Put on one zero, their energies agreed within 0.13 meV per atom in nine of ten, but about one magnetic run in fifty ended in another state."}}, "run_times": {"relaxation_and_ground_state": ["The learned potential PET-MAD, first guess at the structure, which DFT may not use (8 atoms): 11 s on 4 vCPUs (Intel Xeon).", "r²SCAN+rVV10 single point, 6 runs (8 atoms): from 11 s (144 k-points, light settings) to 21 s (144 k-points, spin-polarised, light settings) on 4 vCPUs (AMD EPYC), summing to 96 s.", "r²SCAN+rVV10 single point, 5 runs: from 9 s (8 atoms, 432 k-points) to 16 s (16 atoms, 160 k-points, spin-polarised, light settings) on 16 vCPUs (AMD EPYC), summing to 59 s.", "r²SCAN+rVV10 relaxation (8 atoms, 225 k-points, 4 steps): 6 s on 16 vCPUs (AMD EPYC).", "r²SCAN+rVV10 single point with band energies (8 atoms, 240 k-points, bands at 188 k-points): 16 s on 16 vCPUs (AMD EPYC).", "Together these used 29 vCPU-minutes."]}}